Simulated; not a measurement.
{"formula": "AgInHfS4", "space_group": "Imma", "property": "infrared spectrum", "method": {"name": "r²SCAN, from the harmonic vibrations at Γ and the Born charges", "program": "dft", "known_error": "In our tests of r²SCAN on 200 measured infrared and Raman lines of 41 crystals, half of the frequencies were within 1.6% and nine in ten within 7%, soft ones worst, but no intensity was compared with a measurement."}, "notes": ["By symmetry, the optical modes are 5Ag + 2B1g + 4B2g + 4B3g, seen in Raman spectra alone; 8B1u + 6B2u + 6B3u, seen in infrared spectra alone; and 4Au, seen in neither.", "Only a few kinds of bond are examined in naming a mode's motion, so it may also stretch others.", "The lines are at their harmonic, transverse frequencies. Stability away from Γ wasn't calculated. Intensities are areas, averaged over directions and for a mole of the formula as it's written. A relative one has the largest as 100, and is null where symmetry forbids the line. Brackets give the direction of the field that is absorbed. Only the main shares of the kinetic energy are given.", "The values leave out spin–orbit coupling.", "The remaining notes are on the crystal's structure and ground state.", "r²SCAN puts Cu's and Ag's filled d levels too high, so such a compound's gap is typically 0.6 to 1.1 eV too narrow, and can close."], "structure": {"cell": {"a": 7.488, "b": 7.605, "c": 11.055}, "sites": [["Ag", "4e", 0, 0.25, 0.6219], ["In", "4a", 0, 0, 0], ["Hf", "4c", 0.25, 0.25, 0.25], ["S", "8h", 0, 0.0212, 0.2471], ["S", "8i", 0.2347, 0.25, 0.0169]], "relaxed_in": "r²SCAN", "starting_structure": "a calculated one from the Alexandria database"}, "values": {"infrared_active_lines": 20, "strongest_line_cm-1": 179, "its_intensity_km_per_mol": 694, "total_intensity_km_per_mol": 3284, "highest_polar_longitudinal_frequency_cm-1": 348, "lines": [{"frequency_cm-1": 36, "symmetry": "B2u (∥ b)", "relative_intensity": 1, "raman_active": false, "kinetic_energy": "In 74%, Hf 18%"}, {"frequency_cm-1": 44, "symmetry": "B3u (∥ a)", "relative_intensity": 1, "raman_active": false, "kinetic_energy": "Hf 66%, In 22%"}, {"frequency_cm-1": 50, "symmetry": "Au", "relative_intensity": null, "raman_active": false, "kinetic_energy": "Hf 79%"}, {"frequency_cm-1": 53, "symmetry": "B3u (∥ a)", "relative_intensity": 4, "raman_active": false, "kinetic_energy": "Hf 49%, Ag 45%"}, {"frequency_cm-1": 57, "symmetry": "B2u (∥ b)", "relative_intensity": 0, "raman_active": false, "kinetic_energy": "Ag 51%, In 33%, S 16%"}, {"frequency_cm-1": 59, "symmetry": "B1u (∥ c)", "relative_intensity": 1, "raman_active": false, "kinetic_energy": "In 60%, Hf 37%"}, {"frequency_cm-1": 69, "symmetry": "Au", "relative_intensity": null, "raman_active": false, "kinetic_energy": "In 72%, Hf 16%"}, {"frequency_cm-1": 70, "symmetry": "B1u (∥ c)", "relative_intensity": 2, "raman_active": false, "kinetic_energy": "Ag 54%, Hf 23%, In 17%"}, {"frequency_cm-1": 74, "symmetry": "B3g", "relative_intensity": null, "raman_active": true, "kinetic_energy": "Ag 95%"}, {"frequency_cm-1": 76, "symmetry": "B2g", "relative_intensity": null, "raman_active": true, "kinetic_energy": "Ag 97%"}, {"frequency_cm-1": 80, "symmetry": "Ag", "relative_intensity": null, "raman_active": true, "kinetic_energy": "Ag 96%"}, {"frequency_cm-1": 124, "symmetry": "B2u (∥ b)", "relative_intensity": 13, "raman_active": false, "kinetic_energy": "In 42%, S 20%, Ag 19%"}, {"frequency_cm-1": 130, "symmetry": "B3u (∥ a)", "relative_intensity": 38, "raman_active": false, "kinetic_energy": "Hf 32%, Ag 31%, In 20%"}, {"frequency_cm-1": 143, "symmetry": "B1u (∥ c)", "relative_intensity": 50, "raman_active": false, "kinetic_energy": "Hf 29%, S 27%, In 24%"}, {"frequency_cm-1": 158, "symmetry": "B3g", "relative_intensity": null, "raman_active": true, "kinetic_energy": "S 97%"}, {"frequency_cm-1": 166, "symmetry": "B2u (∥ b)", "relative_intensity": 9, "raman_active": false, "kinetic_energy": "S 78%"}, {"frequency_cm-1": 167, "symmetry": "B1u (∥ c)", "relative_intensity": 46, "raman_active": false, "kinetic_energy": "Hf 38%, S 37%, In 24%"}, {"frequency_cm-1": 174, "symmetry": "B1u (∥ c)", "relative_intensity": 22, "raman_active": false, "kinetic_energy": "In 42%, S 29%, Hf 28%"}, {"frequency_cm-1": 179, "symmetry": "B3u (∥ a)", "relative_intensity": 100, "raman_active": false, "kinetic_energy": "S 79%", "motion": "stretches Hf–S"}, {"frequency_cm-1": 180, "symmetry": "B1g", "relative_intensity": null, "raman_active": true, "kinetic_energy": "S 100%"}, {"frequency_cm-1": 192, "symmetry": "Ag", "relative_intensity": null, "raman_active": true, "kinetic_energy": "S 98%"}, {"frequency_cm-1": 197, "symmetry": "B2g", "relative_intensity": null, "raman_active": true, "kinetic_energy": "S 100%"}, {"frequency_cm-1": 212, "symmetry": "B3u (∥ a)", "relative_intensity": 45, "raman_active": false, "kinetic_energy": "S 79%, In 20%", "motion": "stretches Hf–S"}, {"frequency_cm-1": 223, "symmetry": "Au", "relative_intensity": null, "raman_active": false, "kinetic_energy": "S 87%", "motion": "stretches Hf–S"}, {"frequency_cm-1": 230, "symmetry": "B2u (∥ b)", "relative_intensity": 68, "raman_active": false, "kinetic_energy": "S 72%, In 25%"}, {"frequency_cm-1": 239, "symmetry": "B1g", "relative_intensity": null, "raman_active": true, "kinetic_energy": "S 100%", "motion": "stretches Hf–S"}, {"frequency_cm-1": 264, "symmetry": "B3g", "relative_intensity": null, "raman_active": true, "kinetic_energy": "S 100%"}, {"frequency_cm-1": 266, "symmetry": "B1u (∥ c)", "relative_intensity": 27, "raman_active": false, "kinetic_energy": "S 95%", "motion": "stretches Hf–S"}, {"frequency_cm-1": 268, "symmetry": "Ag", "relative_intensity": null, "raman_active": true, "kinetic_energy": "S 99%", "motion": "stretches Hf–S"}, {"frequency_cm-1": 273, "symmetry": "Au", "relative_intensity": null, "raman_active": false, "kinetic_energy": "S 93%"}, {"frequency_cm-1": 273, "symmetry": "B2g", "relative_intensity": null, "raman_active": true, "kinetic_energy": "S 98%", "motion": "stretches Ag–S and Hf–S"}, {"frequency_cm-1": 297, "symmetry": "B2u (∥ b)", "relative_intensity": 32, "raman_active": false, "kinetic_energy": "S 83%", "motion": "stretches Hf–S and Ag–S"}, {"frequency_cm-1": 301, "symmetry": "B3g", "relative_intensity": null, "raman_active": true, "kinetic_energy": "S 98%", "motion": "stretches Ag–S"}, {"frequency_cm-1": 307, "symmetry": "B3u (∥ a)", "relative_intensity": 4, "raman_active": false, "kinetic_energy": "S 85%", "motion": "stretches Ag–S and Hf–S"}, {"frequency_cm-1": 313, "symmetry": "B1u (∥ c)", "relative_intensity": 9, "raman_active": false, "kinetic_energy": "S 86%", "motion": "stretches Ag–S and Hf–S"}, {"frequency_cm-1": 316, "symmetry": "Ag", "relative_intensity": null, "raman_active": true, "kinetic_energy": "S 98%", "motion": "stretches Ag–S"}, {"frequency_cm-1": 333, "symmetry": "B2g", "relative_intensity": null, "raman_active": true, "kinetic_energy": "S 99%", "motion": "stretches Hf–S"}, {"frequency_cm-1": 347, "symmetry": "B1u (∥ c)", "relative_intensity": 1, "raman_active": false, "kinetic_energy": "S 94%", "motion": "stretches Ag–S and Hf–S"}, {"frequency_cm-1": 363, "symmetry": "Ag", "relative_intensity": null, "raman_active": true, "kinetic_energy": "S 100%", "motion": "stretches Ag–S and Hf–S"}]}, "ground_state": {"method": "r²SCAN", "program": "dft", "energy_above_hull_meV_per_atom": 17, "magnetic_order": "none"}, "notes_on_the_results": {"notes": ["The Born charges, as means over directions and each element's atoms, are 1.08 for Ag, 3.39 for In, 5.46 for Hf and −2.48 for S. A line's dipole needn't follow from the mean Born charges, since their principal values run from 2.24 to 5.22 for In, from 3.91 to 7.60 for Hf and from −3.50 to −1.85 for S."]}, "run_times": {"this_property": ["r²SCAN DFPT Γ-point phonons, permittivity and Born charges with their ground state (14 atoms, 72 k-points, 6×6×6 k-mesh for the density and further k-points of its own for the field's response): 3.5 min on 16 vCPUs (Intel Xeon)."]}}